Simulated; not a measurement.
{"formula": "CuFe2O4", "space_group": "Imma", "property": "the electronic and static permittivities, Born charges and optical vibrations at Γ", "method": {"name": "the dielectric response, starting from the crystal as relaxed in r²SCAN+U (U = 2.5 eV on Fe)", "program": "our DFT code", "run_in": "r²SCAN+U, with PBEsol+U's ε∞", "by_quantity": ["birefringence: PBEsol+U, on the structure from r²SCAN+U, of the electrons alone, at long wavelengths; in size", "electronic permittivity: PBEsol+U, on the structure from r²SCAN+U", "refractive index: PBEsol+U, on the structure from r²SCAN+U, of the electrons alone, at long wavelengths"], "in_general": "Perturbation theory gives the electronic permittivity and, except in most magnets, the Born charges. Where it can't take the ground state's functional, another stands in. Harmonic vibrations give the ions' part. Against measurements, r²SCAN's electronic permittivity was typically 5% off (HSE06's 2%), at worst 31% high or 66% low, and the top frequency 3%. Across 120 crystals, r²SCAN's static permittivity was typically 4% off below 20, and 21% above. Our DFT code gives the electrons' response and force constants. A repeat uses VASP. Our own scripts take slopes where runs give only forces or Berry phases, impose symmetry and sum rules, find the modes, and apply Gonze and Lee's formulas.", "caveats": ["CuFe₂O₄ is a mostly inverse spinel, cubic when quenched and tetragonal when cooled slowly, with Cu and Fe mixed on the octahedral sites. This is an ordered model of the wholly inverse one, in Imma."]}, "caution": "Some of these results are doubtful; see the notes after them.", "structure": {"cell": {"a": 5.825, "b": 5.767, "c": 8.846}, "sites": [["Cu", "4a", 0, 0, 0], ["Fe", "4c", 0.25, 0.25, 0.25], ["Fe", "4e", 0, 0.25, 0.6098], ["O", "8h", 0, 0.0132, 0.2666], ["O", "8i", 0.2298, 0.25, 0.0166]], "relaxed_in": "r²SCAN+U (U = 2.5 eV on Fe)", "starting_structure": "a guess, made by putting its elements into the structure of NiFe2O4 from the Materials Project"}, "values": {"electronic_permittivity": "7.51 (in PBEsol+U, on the structure from r²SCAN+U)", "static_permittivity": 16.6, "refractive_index": "2.74 (in PBEsol+U, on the structure from r²SCAN+U)", "birefringence": "0.256 (in PBEsol+U, on the structure from r²SCAN+U)", "lowest_optical_vibration_at_Γ_in_cm⁻¹": "108 (in r²SCAN+U)", "highest_vibration_at_Γ_without_the_longitudinal_shift_in_cm⁻¹": "698 (in r²SCAN+U)", "highest_vibration_at_Γ_with_the_longitudinal_shift_in_cm⁻¹": 698}, "notes_on_the_results": {"notes": ["Our DFT code calculated the vibrations at Γ and the Born charges in r²SCAN+U, from the forces and the Berry phases with atoms moved, for the relaxed crystal, in its magnetic order and averaged over that order's domains. Perturbation theory here doesn't take that functional with spin, so the electronic permittivity is PBEsol+U's, on the same structure. HSE06 gave no electronic permittivity. In HSE06 the crystal doesn't keep its magnetic order. So PBEsol stood in, with a U of 7 eV on Cu and 3.5 eV on Fe. In our tests PBEsol+U's value was 8 to 34% above HSE06's in seven magnets, so it doesn't compare well with another crystal's in HSE06.", "Electronic permittivity ε∞, with the ions held: 7.48 along a, 8.22 along b and 6.82 along c, with a mean of 7.51. Well below the gap and above the vibrations, the mean gives a refractive index of 2.740, and the birefringence is 0.256.", "Born charges in e, as means over directions: Cu +1.92 (principal values +1.44, +1.99 and +2.33), Fe1 +3.95 (principal values +3.48, +3.85 and +4.52), Fe2 +3.39, O1 −2.49 (principal values −3.56, −2.38 and −1.55), O2 −2.13 (principal values −2.96, −1.82 and −1.61).", "Static permittivity, with the ions free and the cell held: 17.8 along a, 14.8 along b and 17.1 along c, with a mean of 16.6. Of the 9.08 that the ions add to the mean, 2.53 comes from the vibration at 279 cm⁻¹ (kinetic energy 59% O and 39% Fe), 2.36 from that at 340 cm⁻¹ (61% O and 38% Fe) and 0.96 from that at 551 cm⁻¹ (82% O and 18% Fe). The lowest vibration that adds 0.1 or more is at 139 cm⁻¹ (68% Fe and 24% Cu), and adds 0.11. The polar vibrations' mean frequency, weighted by what each adds and taken over inverse squares, is 320 cm⁻¹.", "Optical vibrations at Γ, without the longitudinal shift, run from 108 to 698 cm⁻¹, and number 39. The lowest one's kinetic energy is 80% Cu and 15% Fe, and the highest one's 99% O. With the field that a long polar wave brings, the polar vibrations reach 689 cm⁻¹ at most, so the highest frequency is still the 698 of one that isn't polar.", "For comparison, the crystal was relaxed again and calculated wholly in PBEsol, with a U of 7 eV on Cu and 3.5 eV on Fe. Its volume there is 0.6% smaller. That gives a mean electronic permittivity of 7.54 and a static one of 17.6, with the lowest vibration at 103 cm⁻¹."], "on_the_method": {"caveats": ["Our DFT code calculated the vibrations at Γ and the Born charges in r²SCAN+U, from the forces and the Berry phases with atoms moved, for the relaxed crystal, in its magnetic order and averaged over that order's domains. Perturbation theory here doesn't take that functional with spin, so the electronic permittivity is PBEsol+U's, on the same structure. HSE06 gave no electronic permittivity. In HSE06 the crystal doesn't keep its magnetic order. So PBEsol stood in, with a U of 7 eV on Cu and 3.5 eV on Fe. In our tests PBEsol+U's value was 8 to 34% above HSE06's in seven magnets, so it doesn't compare well with another crystal's in HSE06."]}}, "run_times": {"this_calculation": ["Our DFT code, r²SCAN+U finite-difference Γ-point phonons with their ground state (14 atoms, 144 k-points, spin-polarised): 15 min on 16 vCPUs (Intel Xeon).", "Our DFT code, r²SCAN+U single point with Berry-phase polarisation, 26 runs (14 atoms, 7×7×7 k-mesh, spin-polarised): 47 s to 4.0 min each on 16 vCPUs, summing to 54 min.", "Our DFT code, HSE06 single point (14 atoms, 60 k-points, spin-polarised): 3.4 min on 16 vCPUs (Intel Xeon).", "Our DFT code, PBEsol+U single point, 6 runs (14 atoms, spin-polarised): from 5 s (48 k-points, light settings) to 14 s (4×4×4 k-mesh) on 4 vCPUs, summing to 49 s.", "Our DFT code, PBEsol+U single point, 2 runs (14 atoms, 245 k-points, spin-polarised): 10 to 13 s each on 16 vCPUs.", "Our DFT code, PBEsol+U search for the lowest filling of the orbitals, 3 runs (14 atoms, 16 k-points, spin-polarised, light settings): 4 s each on 4 vCPUs (AMD EPYC), summing to 12 s.", "Our DFT code, PBEsol+U single point with band energies, 6 runs (14 atoms, 245 k-points, spin-polarised): from 8 s (bands at 50 k-points) to 39 s (bands at 136 k-points) on 16 vCPUs, summing to 92 s.", "Our DFT code, PBEsol+U DFPT permittivity and Born charges with their ground state (14 atoms, 144 k-points, 288-point k-mesh for the field's response in a reduced basis, spin-polarised): 5.1 min on 16 vCPUs (Intel Xeon).", "Our DFT code, PBEsol+U relaxation (14 atoms, 4×4×4 k-mesh, spin-polarised, 6 steps): 12 s on 16 vCPUs (AMD EPYC).", "Our DFT code, PBEsol+U DFPT Γ-point phonons, permittivity and Born charges with their ground state (14 atoms, 144 k-points, 288-point k-mesh for the field's response in a reduced basis, spin-polarised): 9.6 min on 16 vCPUs (AMD EPYC).", "Together these used 24 vCPU-hours."]}}